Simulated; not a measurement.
{"formula": "Co2RhSi2", "space_group": "P4/mbm", "property": "optical response and colour of a metal", "method": {"name": "r²SCAN", "program": "dft", "known_error": "In our tests on 21 metals, its reflectance near 633 nm missed the measured one by 4 percentage points in the median, but by 19 to 28 in copper, TiN and AuAl₂, and in an earlier test by 38 in VN."}, "notes": ["The spectrum is that of independent particles, without local fields or spin–orbit coupling. The free electrons' damping isn't calculated, but taken as 0.1 eV. The transitions between bands are smeared by 0.1 eV, and their lifetimes, which would smooth peaks and dips, are left out.", "A reflectance is a flat surface's at normal incidence, and the colour is that of its mirror reflection in daylight. They and ε are means over polarisations. The film is free-standing and has that mean ε, and the sunlight is AM1.5G. The sphere is far smaller than the wavelength, and a value for a range is a mean over photon energy.", "These are the figures of the magnetic order that is given, and can change much with that order. The plasma energy and colour can be far off if the moments are false.", "The lowest plasmon is taken as the first energy at which ε₁ rises through zero with an ε₂ under 2, or under 5 if that zero is sharp. The strongest peak of energy loss can lie far higher. Over 8 eV ε₁ often grazes zero, so the plasmon can be many eV wide, and another zero could have counted. Its energy hasn't been tested against measurement.", "The remaining notes are on the crystal's structure and ground state.", "r²SCAN puts the magnetic metals Cr, Fe and Co too low in energy beside many of their compounds, so one that has been made can seem unstable, most of all where that element is among its competing phases.", "r²SCAN can give a metal moments that are too large, or that the real one lacks, and can choose the wrong order."], "structure": {"cell": {"a": 6.536, "c": 2.656}, "sites": [["Co", "4g", 0.1442, 0.6442, 0], ["Rh", "2b", 0, 0, 0.5], ["Si", "4h", 0.3501, 0.8501, 0.5]], "relaxed_in": "r²SCAN", "starting_structure": "a calculated one from the Alexandria database"}, "values": {"unscreened_plasma_energy_of_free_electrons_eV": 4.0, "least_unscreened_plasma_energy_over_polarisations_eV": 3.5, "polarisation_of_plasmon_and_onset": "along c", "lowest_plasmon_eV": 23.26, "interband_onset_eV": null, "reflectance_percent": {"450 nm": 38, "550 nm": 40, "633 nm": 41, "650 nm": 42}, "permittivity_at_633_nm": {"ε1": 2.5, "ε2": 11}, "interband_ε2": {"0.5 eV": 50, "0.75 eV": 34, "1 eV": 32, "1.25 eV": 21, "1.5 eV": 15, "2 eV": 11, "3 eV": 10, "5 eV": 8.9}, "colour_CIELAB": {"L*": 69, "a*": 2, "b*": 2, "C*": 3}, "sunlight_absorbed_by_an_opaque_piece_percent": 48, "daylight_through_a_10_nm_film_percent": 37, "width_of_hyperbolic_range_eV": 0.0, "absorption_of_a_small_sphere_in_water_um2_per_um3": {"400 to 700 nm": 16, "700 to 1350 nm": 8.0}, "mean_interband_ε2_from_800_to_2500_nm": 29}, "ground_state": {"method": "r²SCAN", "program": "dft", "energy_above_hull_meV_per_atom": 129, "magnetic_order": "antiferromagnetic"}, "notes_on_the_results": {"notes": ["The free electrons' plasma energy is 4.00 eV (3.5 across c and 4.8 along c). The plasmon is given for light polarised along c, where the crystal conducts best. That polarisation's ε₁ first rises through zero at 1.98 eV, but with an ε₂ of 8.5 that is too damped to count as a plasmon. The lowest zero that is sharp, or has little loss, is the plasmon at 23.26 eV.", "Up to 8 eV, the mean ε₂ of the transitions between bands has a local peak of 12 at 7.4 eV. For light polarised along c, the ε₂ of the transitions between bands is already over 1 at 0.3 eV, the lowest energy that is looked at, so no onset is given. A clear window, in which it stays under 1 just above the plasmon, is looked for only where the plasmon lies under 5 eV.", "At 633 nm, by axis, ε is 3.8 + 13i across c and −0.12 + 8.6i along c. Depending on the polarisation, it reflects 42% across c and 40% along c, a contrast of 2 points.", "The absorption of a small sphere of it in water has no strong, clear peak between 0.5 and 5 eV, but rises to 40 μm² per μm³ by 5 eV. The sphere's plasmon needs ε₁ near −3.5 and a small ε₂.", "From 1.73 eV to 1.97 eV, ε₁ is negative for one polarisation and positive for another. But to count as hyperbolic it has to be larger in size than ε₂ in both, and no such range is 0.05 eV wide. Within that stretch it comes nearest at 1.83 eV, where ε is 1.7 + 13i across c and −1.3 + 8.9i along c."]}, "run_times": {"this_property": ["r²SCAN single point with independent-particle optics (10 atoms, 792 k-points, 396-point k-mesh for the optics, 130 bands, k·p interpolation between the k-points, spin-polarised): 38 s on 16 vCPUs (AMD EPYC)."]}}